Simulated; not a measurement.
{"formula": "Fe4NiGe2", "space_group": "R-3m", "property": "Bader charges", "method": {"name": "r²SCAN, with Bader's analysis of the density", "program": "our DFT code", "known_error": "In our tests on over 100 crystals, our DFT code's and VASP's mean charges of an element differed by 0.01 e in the median, and by about 0.3 e at most, in perchlorates, where our DFT code's match a calculation with all the electrons."}, "notes": ["Sites are numbered by element in the order of the structure's list, and are given only where an element's atoms differ by 0.05 e or more.", "A Bader charge is not an oxidation state: in a salt it's usually smaller, and in an alloy it also counts how the atoms share the space.", "Our own script averages the atoms' charges, and gives any maximum of the density on a bond between two like atoms of a non-metal or metalloid to those atoms.", "Electrons between the atoms, as in an electride, count as an atom's unless the density has a maximum there.", "The remaining notes are on the crystal's structure and ground state.", "r²SCAN puts the magnetic metals Cr, Fe and Co too low in energy beside many of their compounds, so one that has been made can seem unstable, most of all where that element is among its competing phases.", "r²SCAN can give a metal moments that are too large, or that the real one lacks, and can choose the wrong order."], "structure": {"cell": {"a": 4.041, "c": 18.087}, "sites": [["Fe", "6c", 0, 0, 0.1389], ["Fe", "6c", 0, 0, 0.4298], ["Ni", "3a", 0, 0, 0], ["Ge", "6c", 0, 0, 0.2758]], "relaxed_in": "r²SCAN", "starting_structure": "a calculated one from the Alexandria database"}, "values": {"mean_charges_e": {"Fe": 0.16, "Ni": -0.18, "Ge": -0.23}, "charges_of_unlike_sites_e": {"Fe1": 0.21, "Fe2": 0.11}, "mean_basin_volumes_Å3": {"Fe": 11.1, "Ni": 11.8, "Ge": 14.5}}, "ground_state": {"method": "r²SCAN", "program": "our DFT code", "energy_above_hull_meV_per_atom": 66, "magnetic_order": "ferromagnetic"}, "run_times": {"this_property": ["Our DFT code, r²SCAN single point with Bader charges (7 atoms, 1,350 k-points, spin-polarised): 25 s on 16 vCPUs (AMD EPYC)."]}}